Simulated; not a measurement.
{"formula": "MgZnPdF6", "space_group": "P-31c", "property": "pair of antisites", "of": {"defect": "Mg and Zn on each other's sites", "charge": 0}, "method": {"name": "r²SCAN supercell, relaxed in a fixed cell", "program": "dft", "known_error": "It wasn't checked against measurement; in our tests larger cells changed it by up to 0.52 eV, and may change it by more where the two atoms aren't neighbours or leave their sites."}, "notes": ["Two nearby atoms of unlike elements, from among Mg, Pd and Zn, were exchanged in an antiferromagnetic supercell of 72 atoms that repeats every 10.4 Å, and all atoms were relaxed in the fixed cell.", "Only the neutral defect was calculated, though in a crystal with a gap a charged one may cost less.", "The remaining notes are on the crystal's structure and ground state.", "r²SCAN can choose the wrong magnetic order, or give one to a crystal that really has none."], "caution": "The crystal's structure or ground state is in some doubt; see the notes after the results.", "structure": {"cell": {"a": 5.219, "c": 9.154}, "sites": [["Mg", "2c", "1/3", "2/3", 0.25], ["Zn", "2d", "2/3", "1/3", 0.25], ["Pd", "2b", 0, 0, 0], ["F", "12i", 0.0061, 0.3524, 0.1341]], "relaxed_in": "r²SCAN", "starting_structure": "a calculated one from the Alexandria database"}, "values": {"energy_to_exchange_two_nearby_atoms_eV": 0.0}, "ground_state": {"method": "r²SCAN", "program": "dft", "energy_above_hull_meV_per_atom": 30, "magnetic_order": "antiferromagnetic"}, "notes_on_the_results": {"notes": ["The cheapest pair is Mg–Zn (3.01 Å), whose exchange takes 0.00 eV.", "The mean distance to the atoms that were nearest to each site goes from 1.98 to 2.02 Å with Zn on Mg's site (6 F) and from 2.02 to 1.99 Å with Mg on Zn's site (6 F).", "The crystal's gap in r²SCAN is 2.48 eV, and the swap leaves no level deep in it, and no free electrons or holes.", "A learned potential (PET-OMat) gave DFT its first guesses, and found no other low minimum by pushing the atoms around this pair, leaving aside any in which it goes back. Also relaxed: Mg–Pd (3.78 Å), 0.33 eV higher; Pd–Zn (3.78 Å), 0.33 eV higher.", "The remaining notes are on the crystal's structure and ground state.", "Without a U, the gap in r²SCAN of a compound with moments on an open d shell can be several times too narrow."]}, "run_times": {"this_property": ["The learned potential PET-OMat, relaxations of a supercell with an antisite pair (72 atoms, 3 defect positions): 30 s on 16 vCPUs (Intel Xeon).", "r²SCAN relaxation in a fixed cell, 4 runs (72 atoms, 9 k-points, spin-polarised, 4 steps): 40 to 48 s each on 16 vCPUs (AMD EPYC), summing to 3.0 min.", "r²SCAN single point, 4 runs (spin-polarised): from 14 s (18 atoms, 108 k-points) to 77 s (72 atoms, 3×3×3 k-mesh) on 16 vCPUs (AMD EPYC), summing to 2.6 min.", "r²SCAN single point (18 atoms, 36 k-points, spin-polarised): 11 s on 4 vCPUs (AMD EPYC).", "Together these used 97 vCPU-minutes.", "Its runs, timed or not, include those on the perfect crystal."]}}